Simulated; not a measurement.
{"formula": "KNaCuP", "space_group": "P2_1/m", "property": "refractive index and optical absorption", "method": {"name": "r²SCAN by independent particles, moved to HSE06's gap, without excitons, local fields, phonons or spin–orbit coupling", "program": "dft", "known_error": "In our tests on 54 crystals with direct gaps over 1.2 eV, it missed the refractive index measured below the gap by 3% on average, while Abbe numbers were about a quarter too high, and absorption near the edge was often only half the measured."}, "notes": ["The onsets share the error of HSE06's gap. In our tests on 80 compounds of Cu or Ag, HSE06 missed the measured gap by 0.35 eV on average, and was usually too narrow."], "structure": {"cell": {"a": 5.62, "b": 5.302, "c": 6.318, "beta": 105.66}, "sites": [["K", "2e", 0.4395, 0.25, 0.813], ["Na", "2e", 0.812, 0.25, 0.5101], ["Cu", "2a", 0, 0, 0], ["P", "2e", 0.208, 0.25, 0.2699]], "relaxed_in": "r²SCAN", "starting_structure": "a calculated one from the Open Quantum Materials Database"}, "values": {"refractive_index_at_long_wavelengths": 2.54, "electronic_permittivity": 6.54, "refractive_index_at_589_nm": 3.32, "refractive_index_at_589_nm_by_polarisation": {"at 30° from a": 2.48, "at 45° from c": 2.91, "along b": 4.58}, "birefringence_at_long_wavelengths": 0.626, "birefringence_at_589_nm": 2.102, "abbe_number": null, "onset_of_direct_absorption_at_1_per_μm_eV": 1.98, "onset_above_band_gap_eV": 0.48, "onset_of_direct_absorption_at_10_per_μm_eV": 2.15, "direct_absorption_at_589_nm_per_μm": 7.8, "efficiency_of_an_ideal_solar_cell_0.5_μm_thick_by_direct_absorption_percent": 16.3}, "ground_state": {"method": "r²SCAN", "program": "dft", "energy_above_hull_meV_per_atom": 13, "magnetic_order": "none"}, "notes_on_the_results": {"notes": ["Every transition is moved up by 0.73 eV, which makes the least direct gap 1.98 eV, as in HSE06. The band gap in HSE06 is 1.50 eV, and without phonons nothing is absorbed between the two.", "The transition across r²SCAN's least direct gap, at Γ, is allowed: its Kane energy 2|p|²/m is 2.93 eV, as a mean over polarisations.", "Some polarisation reaches 1 per μm at 1.98 eV, and at 2.73 eV all of them do, a spread of 0.75 eV. The first polarisation lies along b and the last perpendicular to the bc plane, 90° apart.", "Up to 9 eV, the mean ε₂, smoothed by 0.1 eV, has peaks of 5.3 at 2.5 eV and 8.6 at 3.9 eV.", "Light of 589 nm lies above the direct gap, so the index there is the real part of a complex one, which we haven't tested and which can change fast with the wavelength. The mean index doesn't rise from 656 nm to 486, where it is 3.03 and 3.02, so it has no Abbe number.", "The mean indices, the absorption, its onsets and the efficiency are from n and k averaged over the three principal polarisations, whose permittivities are the eigenvalues of the complex tensor. The electronic permittivity is the mean of those eigenvalues in the static limit, and so needn't be the mean index squared. At 589 nm the three polarisations have indices of 2.48, 2.91 and 4.58, and coefficients 4πk/λ of 0.35, 0.26 and 23 per μm. The onsets that are given for single polarisations are for linear ones, which needn't be these. Where the polarisations differ much, a real film or powder can be far from their mean, depending on its grains' size and orientation.", "Sunlight (AM1.5G) offers 28.9 mA/cm² above the band gap of 1.50 eV, of which a film 500 nm thick on a mirror, with no reflection at its front, absorbs 14.9 by direct transitions. With only the radiative loss of a perfect absorber with that gap, a film's efficiency would be 16.3%. With so indirect a gap a real film also absorbs with a phonon's help, as silicon does, and could be far more efficient.", "The remaining notes are on the crystal's structure and ground state.", "At its size, the gap in r²SCAN is typically 20 to 40% too narrow, by our tests, and can be under half the real one."]}, "run_times": {"this_property": ["HSE06 single point with band energies (8 atoms, 90 k-points, bands at 3 k-points): 21 s on 16 vCPUs (Intel Xeon).", "r²SCAN single point with independent-particle optics (8 atoms, 96 k-points, 77 bands, k·p interpolation between the k-points): 42 s on 4 vCPUs (Intel Xeon).", "r²SCAN single point with independent-particle optics (8 atoms, 96 k-points, 1 k-point for the optics, 13 empty bands): 20 s on 4 vCPUs (Intel Xeon).", "Together these used 9.7 vCPU-minutes."]}}